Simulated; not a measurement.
{"formula": "SrS2O7", "space_group": "P-1", "property": "spin–orbit splittings at the band edges", "method": {"name": "r²SCAN with spin–orbit coupling", "program": "dft", "known_error": "In our tests on 11 semiconductors with no atom heavier than tellurium, r²SCAN's split-off energies were typically 5% under the measured ones (in Carrier and Wei, arXiv:cond-mat/0403409), while its gaps are usually too narrow, and its spin splittings have had only one test against measurement (Sakano et al., arXiv:1205.3005)."}, "notes": ["The bands, and so the gap, were made self-consistent with spin–orbit coupling, with no atom moved.", "The crystal has an inversion, which with time reversal keeps every level twofold, so no band's spins are split.", "Coordinates of k are in the reciprocal axes of the conventional cell.", "The remaining notes are on the crystal's structure and ground state.", "The gap in r²SCAN is typically 20 to 30% too narrow, by our tests."], "structure": {"cell": {"a": 5.542, "b": 7.751, "c": 9.45, "alpha": 93.94, "beta": 97.18, "gamma": 109.27}, "sites": [["Sr", "1a", 0, 0, 0], ["Sr", "1h", 0.5, 0.5, 0.5], ["S", "2i", 0.0018, 0.6485, 0.2661], ["S", "2i", 0.3262, 0.7289, 0.8148], ["O", "2i", 0.0764, 0.7949, 0.1769], ["O", "2i", 0.1439, 0.3187, 0.6245], ["O", "2i", 0.122, 0.8065, 0.8165], ["O", "2i", 0.2072, 0.5814, 0.3176], ["O", "2i", 0.2034, 0.5169, 0.8519], ["O", "2i", 0.407, 0.7169, 0.6756], ["O", "2i", 0.4637, 0.1958, 0.0665]], "relaxed_in": "r²SCAN", "starting_structure": "a guess, made by putting other elements into another crystal's structure, and relaxing or resizing it with learned potentials"}, "values": {"r²SCAN_gap_without_the_coupling_eV": 6.36, "r²SCAN_gap_with_the_coupling_eV": 6.36, "valence_top_at": "zone-boundary point k = (0, 0.5, 0)", "conduction_bottom_at": "Γ", "valence_spin_splitting_meV": 0, "valence_spin_splitting_coefficient_α_eV_Å": 0, "conduction_spin_splitting_meV": 0, "conduction_spin_splitting_coefficient_α_eV_Å": 0}, "ground_state": {"method": "r²SCAN", "program": "dft", "energy_above_hull_meV_per_atom": 16, "magnetic_order": "none"}, "notes_on_the_results": {"notes": ["Without the coupling, neither edge is a threefold level that lies clear of the other bands, so no split-off energy is given."]}, "run_times": {"this_property": ["r²SCAN+SOC single point with band energies (20 atoms, 24 k-points, with a search for the band edges over many further k-points): 19 s on 16 vCPUs (AMD EPYC)."]}}